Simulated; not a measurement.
{"formula": "Y3Ag2Au", "space_group": "P4/mmm", "property": "relaxed structure and formation energy", "method": {"name": "r²SCAN", "program": "our DFT code", "known_error": "On alloys and other crystals with few anions or none in our tests, it missed measured formation enthalpies by 0.05 eV per atom and volumes by 1.5% on average. Its competing phases and elements may have used one too. Put on one zero, their energies agreed within 0.13 meV per atom in nine of ten, but about one magnetic run in fifty ended in another state."}, "notes": ["A learned potential took the relaxation's first steps, and DFT finished it. No distortion of lower symmetry was looked for, except any that an order of spins or orbitals brings, so the crystal may be unstable against one.", "The values with spin–orbit coupling rest on a further run, with no atom moved. All the others leave it out. In our tests on six compounds, our DFT code and VASP differed by 0.01 eV per atom on average in the coupling's effect on the formation energy.", "The hull is built from a list of measured and predicted phases of these elements, in the same method. Most of those were relaxed by a learned potential and then loosely by DFT, which in a few left the potential's cell as it was.", "In our tests the cohesive energies of 22 transition metals missed by 0.4 eV per atom on average, and a compound carries its elements' errors in proportion.", "The states at the Fermi level are averaged over about 0.1 eV.", "A label such as Y1 counts that element's sites, in the structure's order.", "The formation energy is relative to hcp Y (ferromagnetic in r²SCAN, unlike the real metal; the moments lower that metal by about 40 meV per Y atom), fcc Ag and fcc Au."], "caution": "Some of these results are doubtful; see the notes after them.", "values": {"formation_energy_eV_per_atom": -0.525, "energy_above_hull_meV_per_atom": 9, "cohesive_energy_eV_per_atom": 4.11, "band_gap_eV": 0.0, "states_at_fermi_level_per_eV_per_atom": 0.53, "unenhanced_sommerfeld_coefficient_mJ_per_K2_per_mol_of_atoms": 1.26, "density_g_per_cm3": 7.99, "volume_Å3_per_atom": 23.54, "magnetic_order": "none", "formation_energy_with_spin_orbit_eV_per_atom": -0.537, "band_gap_with_spin_orbit_eV": 0.0, "states_at_fermi_level_with_spin_orbit_per_eV_per_atom": 0.53, "dimensions_of_bonding": 3, "is_polar": false, "nearest_neighbours_Å": {"Y–Au": 3.1, "Y–Ag": 3.13}, "neighbours": {"Y1": "8 Ag at 3.13 Å and 6 Y (4 at 3.61 and 2 at 3.66 Å)", "Y2": "4 Au at 3.10 Å, 4 Ag at 3.16 Å and 6 Y (1 at 3.51, 4 at 3.61 and 1 at 3.66 Å)", "Ag": "8 Y (4 at 3.13 and 4 at 3.16 Å), 5 Ag at 3.61 Å and 1 Au at 3.61 Å", "Au": "8 Y at 3.10 Å, 4 Au at 3.61 Å and 2 Ag at 3.61 Å"}, "lowest_mixture_of_other_formulas": [{"formula": "YAg", "space_group": "Pm-3m", "share_of_atoms": 0.667, "formation_energy_eV_per_atom": -0.323, "structure_is_from": "the Materials Project"}, {"formula": "YAu", "space_group": "Cmcm", "share_of_atoms": 0.333, "formation_energy_eV_per_atom": -0.957, "structure_is_from": "the Materials Project"}], "energy_above_that_mixture_meV_per_atom": 9}, "structure": {"cell": {"a": 3.611, "c": 10.832}, "sites": [["Y", "1a", 0, 0, 0], ["Y", "2g", 0, 0, 0.3378], ["Ag", "2h", 0.5, 0.5, 0.1666], ["Au", "1d", 0.5, 0.5, 0.5]], "relaxed_in": "r²SCAN", "before_relaxation": {"source": "a calculated one from the Alexandria database", "space_group": "P4/mmm", "cell": {"a": 3.617, "c": 10.98}, "sites": [["Y", "1a", 0, 0, 0], ["Y", "2g", 0, 0, 0.3375], ["Ag", "2h", 0.5, 0.5, 0.1665], ["Au", "1d", 0.5, 0.5, 0.5]]}}, "notes_on_the_results": {"notes": ["Another structure of this formula, one from Alexandria in space group P-3m1, lies 5 meV per atom below the crystal. That structure has a formation energy of −0.531 eV per atom and 23.5 Å³ per atom, and is listed with 6 atoms in its primitive cell. On its own mesh of k-points, that structure's gap is zero in r²SCAN.", "No lower state came from starting with parallel spins."]}, "run_times": {"relaxation_and_ground_state": ["The learned potential PET-MAD, first guess at the structure, which DFT may not use (6 atoms): 9 s on 4 vCPUs (Intel Xeon).", "Our DFT code, r²SCAN single point, 5 runs (6 atoms): from 8 s (256 k-points, light settings) to 19 s (588 k-points) on 4 vCPUs (AMD EPYC), summing to 62 s.", "Our DFT code, r²SCAN relaxation (6 atoms, 256 k-points, 4 steps): 12 s on 4 vCPUs (AMD EPYC).", "Our DFT code, r²SCAN single point with band energies (6 atoms, 324 k-points, bands at 170 k-points): 17 s on 4 vCPUs (AMD EPYC).", "Our DFT code, r²SCAN single point with density of states (6 atoms, 128 k-points, 1,024-point k-mesh for the density of states): 11 s on 4 vCPUs (AMD EPYC).", "Our DFT code, r²SCAN+SOC single point with density of states (6 atoms, 128 k-points, 1,024-point k-mesh for the density of states): 16 s on 16 vCPUs (AMD EPYC).", "Together these used 12 vCPU-minutes."]}}